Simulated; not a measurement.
{"formula": "ZnO", "space_group": "P6_3mc", "property": "a dopant's or impurity's charge states, levels and formation energy", "of": {"defect": "interstitial Ru"}, "series": ["Guests between the atoms in ZnO (P6_3mc)", "Ru between the atoms in different crystals"], "results": {"r²SCAN": {"method": {"name": "r²SCAN supercell at one k-point, searched from several starting structures in PBEsol, corrected for its size, and set against HSE06's band edges, with the energies of the states that are stable or nearly so from a larger supercell of 140 atoms", "program": "VASP 6.6.1 for the supercells and the alignment of the band edges, and our DFT code for the host's permittivities, gap in HSE06 and competing phases, with our own scripts for the search, the relaxations and the size correction", "known_error": "As it's run here, against 10 measured levels of interstitials (all in Si or Ge), this method was 0.08 eV off on average, or 7% of the gap (18% at worst), where guessing mid-gap is 27% off. Any that it didn't find in the gap (2) count as at its edge. That passed our mark. As it's run here, against 33 measured levels of 4d and 5d metals on a site (21 in Si or Ge), this method was 0.18 eV off on average, or 14% of the gap (35% at worst), and mostly too high, where guessing mid-gap is 26% off. Any that it didn't find in the gap (5) count as at its edge. That passed our mark. The tests of the method as it's run here weren't blind: the calculation, and our rules for which values count, were refined after results on those cases had been seen, though nothing was fitted to them. Formation energies were checked only for 8 interstitial 3d metals in Si, and were 0.43 eV (16%) from measured ones on average, and mostly too low.", "formation_energies": "They are VASP's, all lowered by 0.21 eV, which is our DFT code's difference from it on single points at a charge of +2, each with its own elements. That is because VASP's PAW files here are lighter. At a charge of +4 the shifted energy still lies about 0.19 eV above our DFT code's."}, "values": {"host_band_gap_in_HSE06_eV": 2.54, "stable_charges": null, "transition_levels": [{"charges": "+4/+3", "above_valence_band_eV": null, "below_conduction_band_eV": null}, {"charges": "+3/+2", "above_valence_band_eV": 1.05, "below_conduction_band_eV": 1.49}, {"charges": "+2/+1", "above_valence_band_eV": 2.12, "below_conduction_band_eV": 0.42}, {"charges": "+1/0", "above_valence_band_eV": 2.42, "below_conduction_band_eV": 0.12}], "formation_energy_with_fermi_level_at_valence_band_top_eV": {"+4": null, "+3": 0.23, "+2": 1.28, "+1": 3.4, "0": 5.83}, "formation_energy_with_fermi_level_in_mid_gap_eV": 3.82, "growth_for_these_energies": {"favours_the_defect": "most", "chemical_potentials_from_elements_at_0_K_eV": {"Ru": 0.0}, "in_equilibrium_with": ["elemental Ru"]}, "unpaired_electrons": {"+4": 2, "+3": 1, "+2": 0, "+1": 3, "0": 2}, "capture_of_a_carrier": {"charge_before": 3, "captures": "electron", "zero_phonon_line_eV": 1.49, "relaxation_energy_eV": 0.7, "mean_phonon_energy_meV": 54, "huang_rhys_factor": 12.9, "classical_barrier_to_nonradiative_capture_eV": 0.23, "emission_peak_if_radiative_eV": 0.8, "emission_width_at_300_K_eV": 0.52}}, "bader_charges": {"method": "Bader's partition of r²SCAN's density in our DFT code, on VASP's structures and spins, in units of e. They are usually much smaller than formal charges.", "by_the_cell's_charge": {"+4": {"guest": 1.7, "nearest_neighbours": [{"element": "O", "count": 6, "mean_charge": -1.17, "in_the_perfect_crystal": -1.29}]}, "+3": {"guest": 1.33, "nearest_neighbours": [{"element": "O", "count": 6, "mean_charge": -1.21, "in_the_perfect_crystal": -1.29}]}, "+2": {"guest": 0.95, "nearest_neighbours": [{"element": "Zn", "count": 3, "mean_charge": 1.25, "in_the_perfect_crystal": 1.29}, {"element": "O", "count": 6, "mean_charge": -1.24, "in_the_perfect_crystal": -1.29}]}, "+1": {"guest": 0.67, "nearest_neighbours": [{"element": "Zn", "count": 1, "mean_charge": 0.98, "in_the_perfect_crystal": 1.29}, {"element": "O", "count": 2, "mean_charge": -1.18, "in_the_perfect_crystal": -1.29}]}, "0": {"guest": 0.32, "nearest_neighbours": [{"element": "Zn", "count": 1, "mean_charge": 0.93, "in_the_perfect_crystal": 1.29}, {"element": "O", "count": 2, "mean_charge": -1.19, "in_the_perfect_crystal": -1.29}]}}}, "second_code": {"method": "Our DFT code repeated the stable states in r²SCAN as single points on VASP's structures and spins, with its own PAW files and its own energies of the elements. It then searched each for a lower electronic state, with the spin free and the atoms held. The structures, the band edges, any change in a larger supercell and any hydrogen-like estimate are taken from the first calculation, so those aren't checked.", "levels_above_valence_band": {"(+3/+2)": {"VASP_eV": 1.05, "dft_eV": 1.14, "difference_as_percent_of_the_gap": 3.5}, "(+2/+1)": {"VASP_eV": 2.12, "dft_eV": 2.14, "difference_as_percent_of_the_gap": 0.7}, "(+1/0)": {"VASP_eV": 2.42, "dft_eV": 2.43, "difference_as_percent_of_the_gap": 0.4}}, "formation_energy_from_the_elements_in_mid_gap": {"VASP_eV": 4.04, "dft_eV": 3.82, "difference_as_percent": -5.3}, "search_by_charge": {"+4": "It found no state more than 0.05 eV lower.", "+3": "It found no state more than 0.05 eV lower.", "+2": "It found no state more than 0.05 eV lower.", "+1": "It found no state more than 0.05 eV lower.", "0": "It found no state more than 0.05 eV lower."}}, "g0w0": {"method": "Our DFT code ran G₀W₀ from r²SCAN, without spin–orbit coupling, on the host's own cell, with a k-mesh of 5×5×3, and on the defect's closed shells, with the supercell's 72 sites and one k-point. A closed shell's quasiparticle gives the level with the atoms held, and our own code corrects that for the cell's size, taking its charge as a point. VASP's energy of the relaxation that follows is added where an electron leaves, and subtracted where one arrives. A level that takes several electrons at once is the mean of its steps. These levels weren't converged in the cell's size or checked against measurements, and a d or f level can depend strongly on the functional from which G₀W₀ starts.", "host's_gap_eV": 3.06, "levels": {"(+3/+2)": {"r²SCAN's_level_as_percent_of_HSE06's_gap": 41, "doubt": "Our DFT code warned of this quasiparticle, or it mixes several of r²SCAN's orbitals.", "G₀W₀'s_level_above_its_valence_band_eV": 1.36, "as_percent_of_its_gap": 45, "steps": [{"from_charge": 2, "to_charge": 3, "G₀W₀'s_level_with_the_atoms_held_eV": 0.6, "r²SCAN's_relaxation_energy_eV": 0.69, "change_in_a_larger_supercell_eV": 0.07}]}}}}, "HSE06": {"method": {"name": "HSE06 supercell at one k-point, with the atoms relaxed from where r²SCAN left them after a search in PBEsol, and corrected for its size, with r²SCAN's changes of energy in a larger supercell of 140 atoms", "program": "Our DFT code, after the semilocal runs in VASP 6.6.1, with our own scripts for the search, the relaxations and the size correction", "known_error": "As it's run here, against 9 measured levels of interstitials (all in Si or Ge), this method was 0.13 eV off on average, or 12% of the gap (28% at worst), where guessing mid-gap is 26% off. Any that it didn't find in the gap (2) count as at its edge. That missed our pass mark, since it lacked over a fifth of the levels. It gave no value for 1 more. As it's run here, against 33 measured levels of 4d and 5d metals on a site (21 in Si or Ge), this method was 0.12 eV off on average, or 10% of the gap (32% at worst), and mostly too high, where guessing mid-gap is 26% off. Any that it didn't find in the gap (6) count as at its edge. That passed our mark. The tests of the method as it's run here weren't blind: the calculation, and our rules for which values count, were refined after results on those cases had been seen, though nothing was fitted to them."}, "values": {"host_band_gap_eV": 2.54, "stable_charges": null, "transition_levels": [{"charges": "+4/+3", "above_valence_band_eV": null, "below_conduction_band_eV": null}, {"charges": "+3/+2", "above_valence_band_eV": 1.0, "below_conduction_band_eV": 1.55}, {"charges": "+2/+1", "above_valence_band_eV": 2.46, "below_conduction_band_eV": 0.09}, {"charges": "+1/0", "above_valence_band_eV": 2.48, "below_conduction_band_eV": 0.06}], "capture_of_a_carrier": {"charge_before": 3, "captures": "electron", "zero_phonon_line_eV": 1.55, "relaxation_energy_eV": 0.84, "mean_phonon_energy_meV": 64, "huang_rhys_factor": 13.1, "classical_barrier_to_nonradiative_capture_eV": 0.15, "emission_peak_if_radiative_eV": 0.71, "emission_width_at_300_K_eV": 0.59}}}, "DD-RSH-CAM": {"method": {"name": "DD-RSH-CAM supercell at one k-point, with the atoms relaxed from where r²SCAN left them after a search in PBEsol, and corrected for its size, with r²SCAN's changes of energy in a larger supercell of 140 atoms", "program": "Our DFT code, after the semilocal runs in VASP 6.6.1, with our own scripts for the search, the relaxations and the size correction", "known_error": "As it's run here, against 9 measured levels of interstitials (all in Si or Ge), this method was 0.23 eV off on average, or 20% of the gap (54% at worst), and mostly too high, where guessing mid-gap is 26% off. Any that it didn't find in the gap (2) count as at its edge. That missed our pass mark, since it lacked over a fifth of the levels. It gave no value for 1 more. As it's run here, against 31 measured levels of 4d and 5d metals on a site (21 in Si or Ge), this method was 0.17 eV off on average, or 13% of the gap (32% at worst), and mostly too high, where guessing mid-gap is 25% off. Any that it didn't find in the gap (6) count as at its edge. That passed our mark. It gave no value for 2 more. The tests of the method as it's run here weren't blind: the calculation, and our rules for which values count, were refined after results on those cases had been seen, though nothing was fitted to them."}, "values": {"host_band_gap_eV": 3.94, "stable_charges": null, "transition_levels": [{"charges": "+4/+3", "above_valence_band_eV": null, "below_conduction_band_eV": null}, {"charges": "+3/+2", "above_valence_band_eV": 1.93, "below_conduction_band_eV": 2.01}, {"charges": "+2/+1", "above_valence_band_eV": 3.56, "below_conduction_band_eV": 0.38}, {"charges": "+1/0", "above_valence_band_eV": 3.66, "below_conduction_band_eV": 0.28}], "capture_of_a_carrier": {"charge_before": 3, "captures": "electron", "zero_phonon_line_eV": 2.01, "relaxation_energy_eV": 0.91, "mean_phonon_energy_meV": 67, "huang_rhys_factor": 13.4, "classical_barrier_to_nonradiative_capture_eV": 0.33, "emission_peak_if_radiative_eV": 1.1, "emission_width_at_300_K_eV": 0.63}}}}, "agreement": "This defect has no settled list of stable charges in r²SCAN, HSE06 or DD-RSH-CAM, so the functionals aren't compared on those, or on whether it has donor or acceptor levels. Of the levels that can be compared, (+2/+1) differs most: r²SCAN, HSE06 and DD-RSH-CAM put it 83%, 97% and 90% of the way up their gaps, and differ by 14% of the gap. Levels that aren't settled in r²SCAN, HSE06 and DD-RSH-CAM are left out of this comparison, and may differ more. These results aren't independent: the hybrids start from r²SCAN's structures and spins, or from each other's, and try no other charge, and r²SCAN takes HSE06's band edges.", "formation_energy_from_the_elements_in_mid_gap": {"about": "The guest comes from its element at 0 K, and any atom that it replaces returns to its own, so no compound limits their chemical potentials. The Fermi level is in the middle of HSE06's gap, and each method has its own lowest charge there. The elements have r²SCAN's structures and magnetic orders in each method, but for weak moments and moves worth under 0.05 eV, and any change that r²SCAN found in a larger supercell is added in each. Unless it's noted otherwise, the r²SCAN and rev-vdW-DF2 values are VASP's, shifted by our DFT code's difference from it on single points in r²SCAN. The HSE06 value comes from the same code and supercells as its levels, with no dispersion forces. The rev-vdW-DF2 value comes from single points in VASP on r²SCAN's structures and spins, at each charge within 0.5 eV of the lowest in r²SCAN. HSE06's and rev-vdW-DF2's formation energies haven't been checked against measurements. The shift of VASP's values is 0.21 eV downwards.", "r²SCAN": {"program": "VASP, shifted towards our DFT code", "charge": 2, "energy_eV": 3.82}, "HSE06": {"no_value": "It isn't settled in this method."}, "rev-vdW-DF2": {"program": "VASP, shifted towards our DFT code", "charge": 2, "energy_eV": 4.2}, "agreement": {"on_the_sign": "they agree", "spread_eV": 0.38, "spread_as_percent_of_the_mean_size": 9}}, "explaining_quantities": {"about": "These are for the first supercell, and the charges that came out stable, except those whose energy is only an estimate. Each functional relaxes from the last one's structure, and stops once it's predicted to gain under 8 meV more (16 in r²SCAN, after its first step), so distances may be a few hundredths of an Å off its own minimum, or still the last one's. One k-point can split bonds that should be equal, by as much as 6% for a soft centre in a narrow gap, and so a splitting of that size doesn't show a real distortion. A guest's move off its site may be false too. Orbitals are Kohn–Sham ones at the supercell's one k-point, which misses the band edges, and count from that functional's own valence-band top with no correction for the cell's charge, so they aren't transition levels. The nearest atoms needn't all be bonded.", "host_band_edges_on_r²SCAN's_structure_with_the_mean_potentials_aligned": {"r²SCAN": {"valence_band_top_eV": 0.0, "conduction_band_bottom_eV": 1.23}, "HSE06": {"valence_band_top_eV": -0.91, "conduction_band_bottom_eV": 1.63}}, "host_static_permittivity_in_r²SCAN_principal_values": [8.8, 8.8, 9.7], "r²SCAN": {"moments_and_shares": "within VASP's atomic spheres", "by_charge": {"+4": {"is_settled": false, "nearest_atoms_Å": {"O": [1.92, 2.02, 2.08, 2.11, 2.13, 2.22]}, "largest_move_of_a_host_atom_Å": 0.91, "the_cell's_moment_μB": 2, "moment_on_the_guest_μB": 1.47, "highest_filled_orbital": {"eV": 0.05, "percent_on_the_guest": 64}, "lowest_empty_orbital": {"eV": 0.72, "percent_on_the_guest": 72}}, "+3": {"is_settled": false, "nearest_atoms_Å": {"O": [2.01, 2.09, 2.14, 2.15, 2.23, 2.23], "Zn": [2.48, 2.49]}, "largest_move_of_a_host_atom_Å": 0.88, "the_cell's_moment_μB": 1, "moment_on_the_guest_μB": 0.79, "highest_filled_orbital": {"eV": 0.41, "percent_on_the_guest": 70}, "lowest_empty_orbital": {"eV": 1.11, "percent_on_the_guest": 75}}, "+2": {"is_settled": false, "nearest_atoms_Å": {"O": [2.11, 2.19, 2.2, 2.24, 2.24, 2.31], "Zn": [2.42, 2.43, 2.45]}, "largest_move_of_a_host_atom_Å": 0.79, "the_cell's_moment_μB": 0, "highest_filled_orbital": {"eV": 0.95, "percent_on_the_guest": 70}, "lowest_empty_orbital": {"eV": 1.98, "percent_on_the_guest": 3}}, "+1": {"is_settled": false, "nearest_atoms_Å": {"O": [1.95, 1.95, 2.42], "Zn": [2.35]}, "largest_move_of_a_host_atom_Å": 0.78, "the_cell's_moment_μB": 3, "moment_on_the_guest_μB": 2.27, "highest_filled_orbital": {"eV": 0.79, "percent_on_the_guest": 71}, "lowest_empty_orbital": {"eV": 1.95, "percent_on_the_guest": 47}}, "0": {"is_settled": false, "nearest_atoms_Å": {"O": [1.93, 1.93], "Zn": [2.34, 2.55]}, "largest_move_of_a_host_atom_Å": 0.93, "the_cell's_moment_μB": 2, "moment_on_the_guest_μB": 1.63, "highest_filled_orbital": {"eV": 1.47, "percent_on_the_guest": 78}, "lowest_empty_orbital": {"eV": 2.37, "percent_on_the_guest": 12}}}}, "HSE06": {"moments_and_shares": "Hirshfeld's and Voronoi's, in our DFT code", "by_charge": {"+4": {"is_settled": false, "nearest_atoms_Å": {"O": [1.89, 2.0, 2.06, 2.07, 2.11, 2.18]}, "largest_move_of_a_host_atom_Å": 0.93, "the_cell's_moment_μB": 2, "moment_on_the_guest_μB": 1.47, "highest_filled_orbital": {"eV": -0.05, "percent_on_the_guest": 49}, "lowest_empty_orbital": {"eV": 2.26, "percent_on_the_guest": 64}}, "+3": {"is_settled": false, "nearest_atoms_Å": {"O": [1.99, 2.07, 2.11, 2.13, 2.19, 2.21], "Zn": [2.47, 2.47]}, "largest_move_of_a_host_atom_Å": 0.89, "the_cell's_moment_μB": 1, "moment_on_the_guest_μB": 0.78, "highest_filled_orbital": {"eV": 0.42, "percent_on_the_guest": 58}, "lowest_empty_orbital": {"eV": 2.77, "percent_on_the_guest": 67}}, "+2": {"is_settled": false, "nearest_atoms_Å": {"O": [2.11, 2.17, 2.17, 2.21, 2.21, 2.28], "Zn": [2.4, 2.42, 2.45]}, "largest_move_of_a_host_atom_Å": 0.79, "the_cell's_moment_μB": 0, "highest_filled_orbital": {"eV": 1.07, "percent_on_the_guest": 62}, "lowest_empty_orbital": {"eV": 3.26, "percent_on_the_guest": 1}}, "+1": {"is_settled": false, "nearest_atoms_Å": {"O": [1.92, 1.92, 2.43], "Zn": [2.34]}, "largest_move_of_a_host_atom_Å": 0.78, "the_cell's_moment_μB": 3, "moment_on_the_guest_μB": 2.21, "highest_filled_orbital": {"eV": 1.2, "percent_on_the_guest": 36}, "lowest_empty_orbital": {"eV": 3.28, "percent_on_the_guest": 20}}, "0": {"is_settled": false, "nearest_atoms_Å": {"O": [1.92, 1.92], "Zn": [2.29, 2.56]}, "largest_move_of_a_host_atom_Å": 0.93, "the_cell's_moment_μB": 2, "moment_on_the_guest_μB": 1.58, "highest_filled_orbital": {"eV": 1.97, "percent_on_the_guest": 45}, "lowest_empty_orbital": {"eV": 3.64, "percent_on_the_guest": 5}}}}, "DD-RSH-CAM": {"moments_and_shares": "Hirshfeld's and Voronoi's, in our DFT code", "by_charge": {"+4": {"is_settled": false, "nearest_atoms_Å": {"O": [1.87, 1.99, 2.03, 2.06, 2.09, 2.17]}, "largest_move_of_a_host_atom_Å": 0.93, "the_cell's_moment_μB": 2, "moment_on_the_guest_μB": 1.57, "highest_filled_orbital": {"eV": -0.02, "percent_on_the_guest": 48}, "lowest_empty_orbital": {"eV": 4.06, "percent_on_the_guest": 66}}, "+3": {"is_settled": false, "nearest_atoms_Å": {"O": [1.98, 2.06, 2.11, 2.12, 2.17, 2.2], "Zn": [2.45, 2.45]}, "largest_move_of_a_host_atom_Å": 0.92, "the_cell's_moment_μB": 1, "moment_on_the_guest_μB": 0.84, "highest_filled_orbital": {"eV": 0.46, "percent_on_the_guest": 55}, "lowest_empty_orbital": {"eV": 4.53, "percent_on_the_guest": 32}}, "+2": {"is_settled": false, "nearest_atoms_Å": {"O": [2.1, 2.16, 2.16, 2.22, 2.22, 2.27], "Zn": [2.4, 2.41, 2.47]}, "largest_move_of_a_host_atom_Å": 0.81, "the_cell's_moment_μB": 0, "highest_filled_orbital": {"eV": 1.11, "percent_on_the_guest": 62}, "lowest_empty_orbital": {"eV": 4.66, "percent_on_the_guest": 1}}, "+1": {"is_settled": false, "nearest_atoms_Å": {"O": [1.91, 1.91, 2.45], "Zn": [2.35]}, "largest_move_of_a_host_atom_Å": 0.81, "the_cell's_moment_μB": 3, "moment_on_the_guest_μB": 2.34, "highest_filled_orbital": {"eV": 1.62, "percent_on_the_guest": 39}, "lowest_empty_orbital": {"eV": 4.76, "percent_on_the_guest": 14}}, "0": {"is_settled": false, "nearest_atoms_Å": {"O": [1.9, 1.9], "Zn": [2.32, 2.57]}, "largest_move_of_a_host_atom_Å": 0.96, "the_cell's_moment_μB": 2, "moment_on_the_guest_μB": 1.65, "highest_filled_orbital": {"eV": 2.63, "percent_on_the_guest": 45}, "lowest_empty_orbital": {"eV": 5.06, "percent_on_the_guest": 5}}}}}, "structure": {"host": {"relaxed_in": "r²SCAN", "relaxed_by": "our DFT code", "cell": {"a": 3.235, "c": 5.212}, "sites": [["Zn", "2b", "1/3", "2/3", 0], ["O", "2b", "1/3", "2/3", 0.3796]], "starting_structure": "a measured one from the Crystallography Open Database"}, "defect_in_r²SCAN": {"supercell_vectors_Å": [[9.706, 0.0, 0.0], [4.853, 8.406, 0.0], [0.0, 0.0, 10.423]], "the_16_nearest_atoms_from_the_guest_by_charge_Å": {"+4, not settled": [["O", 1.3, -0.83, 1.14], ["O", -0.11, 1.62, 1.2], ["O", 1.42, 0.84, -1.27], ["O", -1.61, -0.9, 1.01], ["O", -1.53, 0.75, -1.29], ["O", -0.12, -1.75, -1.36], ["Zn", -2.02, -1.21, -1.0], ["Zn", 1.68, -1.02, -1.78], ["Zn", -0.06, 2.01, -1.75], ["Zn", 1.62, 1.03, 2.06], ["Zn", -0.2, -2.07, 1.92], ["Zn", -1.88, 0.94, 1.93], ["Zn", 3.15, 1.84, -0.81], ["O", 3.1, 1.82, 1.14], ["Zn", -3.32, 1.81, -0.86], ["Zn", -0.1, -3.79, -0.88]], "+3, not settled": [["O", 1.35, -0.81, 1.25], ["O", -0.09, 1.79, 1.07], ["O", -0.16, -1.68, -1.32], ["O", -1.62, -0.86, 1.12], ["O", 1.44, 1.02, -1.36], ["O", -1.58, 0.92, -1.29], ["Zn", -2.07, -1.01, -0.91], ["Zn", -0.1, 2.28, -1.0], ["Zn", 1.67, -0.92, -1.66], ["Zn", 1.62, 1.07, 2.0], ["Zn", -0.13, -1.95, 2.03], ["Zn", -1.82, 1.02, 1.91], ["Zn", -0.11, -3.66, -0.76], ["Zn", 3.16, 1.96, -0.77], ["O", 3.13, 1.93, 1.19], ["O", -0.11, -3.68, 1.19]], "+2, not settled": [["O", 1.42, -0.81, 1.34], ["O", -1.63, -0.87, 1.17], ["O", -0.04, 1.85, 1.2], ["O", -0.18, -1.77, -1.35], ["O", 1.46, 1.03, -1.35], ["O", -1.65, 0.95, -1.31], ["Zn", -0.13, 2.25, -0.88], ["Zn", -2.03, -1.0, -0.89], ["Zn", 1.66, -0.96, -1.53], ["Zn", -0.08, -1.92, 2.02], ["Zn", -1.76, 1.02, 1.93], ["Zn", 1.63, 1.04, 2.04], ["Zn", -0.1, -3.68, -0.72], ["Zn", 3.14, 1.93, -0.72], ["Zn", -1.73, 0.99, -3.34], ["O", -0.09, -3.69, 1.24]], "+1, not settled": [["O", 1.09, -1.61, 0.03], ["O", -0.84, 1.76, 0.05], ["Zn", 1.59, 0.92, 1.47], ["O", -2.09, -1.2, 0.29], ["Zn", -0.57, -2.33, 1.03], ["Zn", -2.31, 0.69, 1.03], ["Zn", 1.18, -1.24, -2.03], ["Zn", -0.49, 1.66, -2.02], ["O", 1.19, 0.7, -2.45], ["Zn", -2.08, -1.19, -1.75], ["O", -0.51, -2.15, -2.42], ["O", -2.13, 0.66, -2.41], ["O", 2.84, 1.65, 0.27], ["O", 1.25, 0.74, 3.29], ["Zn", 2.77, -2.16, 0.88], ["Zn", 2.76, 1.61, -1.72]], "0, not settled": [["O", -0.97, 1.67, -0.03], ["O", 1.0, -1.65, -0.02], ["Zn", 1.63, 0.94, 1.4], ["Zn", -0.76, -2.27, 0.88], ["Zn", -2.36, 0.45, 0.89], ["Zn", -0.58, 1.52, -2.06], ["Zn", 1.04, -1.29, -2.05], ["O", -2.43, -1.42, 0.16], ["O", 1.09, 0.62, -2.62], ["Zn", -2.22, -1.3, -1.8], ["O", 2.9, 1.66, 0.2], ["O", -2.25, 0.55, -2.49], ["O", -0.63, -2.24, -2.49], ["O", 1.18, 0.66, 3.22], ["Zn", 2.62, 1.5, -1.76], ["Zn", -0.64, 3.36, 0.83]]}}}, "notes": {"on all the methods": ["Charges from +6 to 0 were calculated, in a supercell of 72 atoms whose images lie 9.7 Å apart. There, at one mean-value k-point, away from Γ, VASP relaxed 96 defect structures with PBEsol, and then, with r²SCAN, the best at each charge that the defect held. A relaxation stops, often at its first step in the second functional, once it is predicted to gain under 4 meV more in the first or 8 meV in the second (16 after its first step), and that gain is counted. One that runs out of steps may have up to 50 meV left. The size correction (after Kumagai and Oba) uses a static permittivity of 8.8 to 9.7 by axis. Of the structures in PBEsol, 60 began from random places, at charges of +4, +3, +2, +1 and 0, and four of these came to no usable end. Where PBEsol left other forms near the best there, the lowest few were relaxed in r²SCAN too. Last, eight in PBEsol began from the best structure of a nearby charge. That stage found no clearly lower state that is counted. Since the first supercell's size can decide between close structures, two more of them, at charges of +4 and 0, were relaxed in r²SCAN in a larger one too. No clearly lower state came of that. Its best at +6 was so far from stable in PBEsol that it was taken no further.", "Only its likeliest places and some random ones were calculated, so a lower one may have been missed.", "A guest that takes a host atom's site, and leaves that atom between the others, can count as this defect too, but the search often misses such forms. The values aren't compared with those of the two as separate defects, which may cost less.", "Only the nearest neighbours are listed, so longer bonds may be left out.", "Every value leaves out spin–orbit coupling, which in r²SCAN narrows the host's gap by 0.02 eV (2%).", "The host was relaxed with its symmetry kept. On a coarser k-mesh that both codes took, VASP's gap with the supercell's PAW files differs from our DFT code's in HSE06 by −0.058 eV (−2.3%), and in DD-RSH-CAM by −0.083 eV (−2.1%). The conduction-band bottom is set by our DFT code's gap, so depths below it from VASP's cells would change by as much against VASP's own.", "DD-RSH-CAM's share of exact exchange comes from the electronic permittivity in r²SCAN, and wasn't made self-consistent. Fitted to the screening in the random-phase approximation on r²SCAN's bands, its inverse range is 1.40 Å⁻¹.", "The search can still miss a lower structure. In 91 settled defects of a random sample, twelve further random starting structures at each charge that they held lowered the least energy at some Fermi level by over 0.1 eV in 11, in r²SCAN's first supercell. The median of those falls was 0.4 eV (17% of the gap), and the largest 1.9 eV. Counting unstable charges too, 27 of 424 states fell by over 0.1 eV. This record's values include no such further random structures.", "To scale any error here, 0.1 eV is 3.9% of this crystal's gap in HSE06. The tests and other runs of ours that the methods' notes cite mostly used earlier builds of the programs."], "on r²SCAN": ["Aligned by the mean electrostatic potential, HSE06's valence-band top lies 0.92 eV below r²SCAN's, and its conduction-band bottom 0.40 eV above r²SCAN's, whose gap is 1.23 eV with the supercell's settings. Unless it is said below, a deep level stays put while those edges move, so its depth changes by that edge's shift.", "With r²SCAN, VASP also relaxed the states that are stable or nearly so in a larger supercell, of 140 atoms whose images lie 12.4 Å apart, and corrected them likewise. That changed their energies by −0.40 eV at +4, −0.23 eV at +3, −0.16 eV at +2, −0.13 eV at +1 and −0.15 eV at 0. The results include those changes, while the structures and the relaxation that follows a capture are the first cell's. Any other charge takes the change of the nearest one that was repeated. Counting from the valence-band top, the first cell alone gave (+4/+3) at 0.21 eV; (+3/+2) at 0.98 eV; (+2/+1) at 2.10 eV; (+1/0) at 2.44 eV. Not all of that is settled. A still larger cell might move (+4/+3) and the formation energy by up to as much again, either way.", "At a charge of +2, it has 6 O at 2.11 to 2.31 Å and 3 Zn at 2.42 to 2.45 Å, and one Zn atom has moved 0.8 Å away from it. At a charge of +1, with three unpaired electrons and 79% of the atoms' spin on one Ru, it has 2 O at 1.95 Å and 1 Zn at 2.35 Å, and one Zn atom has moved 0.8 Å away from it. At a charge of +3, with one unpaired electron and 77% of the atoms' spin on one Ru, it has 6 O at 2.01 to 2.23 Å, and one Zn atom has moved 0.9 Å away from it. At a charge of +4, with two unpaired electrons and 76% of the atoms' spin on one Ru, it has 6 O at 1.92 to 2.22 Å, and 2 Zn atoms have moved 0.9 Å away from it. At a charge of 0, with two unpaired electrons and 79% of the atoms' spin on one Ru, it has 2 O at 1.93 Å and 1 Zn at 2.34 Å, and one Zn atom has moved 0.9 Å away from it.", "At a charge of +3 the defect can capture an electron from the conduction-band bottom, which frees 1.49 eV. The atoms then move, by 1.9 amu^½ Å in mass-weighted distance, and give 0.70 eV to phonons, so the emission peaks at 0.80 eV. Of that relaxation, 0.24 eV is the correction for the cell's size, mostly for the ions' polarisation beyond it. The motion and its forces are only those within the cell. By the forces that set off that motion, the phonons' mean energy is 54 meV, and so the Huang–Rhys factor is 13. That makes the band 0.46 eV wide at half its height in the cold, and 0.52 eV at 300 K. The two states' parabolas cross 0.23 eV up, which is the classical barrier to capture without light. Any error in HSE06's gap passes into these energies. Stiff modes rule the phonons' mean energy, so the Huang–Rhys factor is a lower bound. This isn't the light of a transition within Ru's own d or f shells, which wasn't calculated. In our tests of an earlier version of this method in GaN, emission peaks were 0.15 to 0.9 eV too low, or 4 to 26% of its gap.", "Where Ru has a partly filled d or f shell, its levels are less sure, since r²SCAN misplaces such a shell. At a charge of +4 the search's last stage found a form 0.7 eV lower in PBEsol. It isn't counted, since it moved atoms too far out for this cell, may have distorted the crystal as a whole, or didn't settle in r²SCAN, so such a state isn't ruled out, and the energy and levels at that charge may be off by as much. No run was made at a negative charge, since the search stops where PBEsol shows no level of the defect's own for more electrons, so such a state isn't ruled out. No sure result came of the search for a distortion that traps an electron at a charge of +2, so a lower state at a charge of +1 may have been missed.", "At a charge of +4 a lower form was found that couldn't be counted, so its energy and levels aren't settled. At a charge of +5 a lower form was found that couldn't be counted, and it may be stable.", "These numbers aren't settled, and are only for information. The charges that came out stable are +4, +3, +2, +1 and 0. With the Fermi level at the valence-band top, the formation energy came out at 0.41 eV at a charge of +5 and −0.16 eV at +4. Counted from the valence-band top, the runs put the level (+4/+3) at 0.39 eV.", "The size correction reaches 4.3 eV in the first supercell, so the energy at a charge of +4 and +3 is less sure. The level (+1/0) lies inside r²SCAN's own conduction band, and would leave the gap if it moved with that edge to HSE06's. HSE06 often makes so wide a gap too narrow, by a few tenths of an eV or, in the widest, by over 2 eV, so levels may lie further from one edge or both than is given, and one just inside the true gap may be missed. The edges' error also passes into the formation energies of charged states, and of those with a shallow or localised carrier.", "The chemical potentials rest on energies at 0 K in r²SCAN, by our DFT code, of the elements, the host and any competing phases, each relaxed within its symmetry and searched for lower magnetic states in small cells. Those phases were picked from lists of known and predicted crystals by earlier calculations and learned potentials' estimates, so one may have been missed. Unmeasured cells that seem to be only the host with a little of the guest weren't counted."], "on HSE06": ["Our DFT code then relaxed the perfect cell and six of the defect's structures in HSE06, on the same lattice. The perfect cell's atoms moved by up to 0.01 Å, which gained 0.00 eV, and the defect's structures were given the same moves beforehand. The valence-band top and the gap of 2.54 eV are HSE06's by our DFT code for the crystal's own cell, whose atoms were relaxed likewise, but on a k-mesh and with its symmetry kept. That hardly changed the gap.", "The study in r²SCAN has these doubts. At a charge of +4 a lower form was found that couldn't be counted, so its energy and levels aren't settled. At a charge of +5 a lower form was found that couldn't be counted, and it may be stable. The hybrid started only from its structures, so a level beside a charge of +4 isn't settled here either.", "At each structure's end our DFT code searched for a lower electronic state, with the net spin free. The atoms were held in that search, so it can miss a state that is lower only once they have moved. For the states that count it found none more than 0.03 eV lower.", "With r²SCAN, VASP also relaxed the states that are stable or nearly so in a larger supercell, of 140 atoms whose images lie 12.4 Å apart, and corrected them likewise. That changed their energies by −0.40 eV at +4, −0.23 eV at +3, −0.16 eV at +2, −0.13 eV at +1 and −0.15 eV at 0. HSE06 wasn't run in that cell, and its energies at those charges are given the same changes. A still larger cell might move a level by up to as much again, either way. Any other charge takes the change of the nearest one that was repeated.", "As the Fermi level rises through the gap, the defect's charge seems to go from +4 to +3, then +2, then +1, then 0. (+4/+3) isn't settled, and came out 0.25 eV above the valence-band top and 2.30 eV below the conduction-band bottom. (+3/+2) lies 1.00 eV above the valence-band top and 1.55 eV below the conduction-band bottom. (+2/+1) lies 2.46 eV above the valence-band top and 0.09 eV below the conduction-band bottom. (+1/0) lies 2.48 eV above the valence-band top and 0.06 eV below the conduction-band bottom. No negative state was found to be stable in the gap.", "Counting from the valence-band top, the study from r²SCAN's energies, in the same gap, has (+4/+3) at 0.38 eV; (+3/+2) at 1.05 eV; (+2/+1) at 2.12 eV; (+1/0) at 2.42 eV. Not all of that study's levels are settled.", "At a charge of +2, it has 6 O at 2.11 to 2.28 Å and 3 Zn at 2.40 to 2.45 Å, and one Zn atom has moved 0.8 Å away from it. At a charge of +3, with one unpaired electron and 75% of the atoms' spin on one Ru, it has 6 O at 1.99 to 2.21 Å, and one Zn atom has moved 0.9 Å away from it. At a charge of +1, with three unpaired electrons and 73% of the atoms' spin on one Ru, it has 2 O at 1.92 Å and 1 Zn at 2.34 Å, and one Zn atom has moved 0.8 Å away from it. At a charge of +4, with two unpaired electrons and 73% of the atoms' spin on one Ru, it has 6 O at 1.89 to 2.18 Å, and 2 Zn atoms have moved 0.9 Å away from it. At a charge of 0, with two unpaired electrons and 75% of the atoms' spin on one Ru, it has 2 O at 1.92 Å and 1 Zn at 2.29 Å, and one Zn atom has moved 0.9 Å away from it.", "The defect's own relaxation in HSE06 gained 0.11 eV at +5, 0.08 eV at +4, 0.05 eV at +3, 0.05 eV at +2, 0.03 eV at +1 and 0.03 eV at 0.", "At a charge of +3 the defect can capture an electron from the conduction-band bottom, which frees 1.55 eV. The atoms then move, by 2.0 amu^½ Å in mass-weighted distance, and give 0.84 eV to phonons, so the emission peaks at 0.71 eV. Of that relaxation, 0.23 eV is the correction for the cell's size, mostly for the ions' polarisation beyond it. The motion and its forces are only those within the cell. By the forces that set off that motion, the phonons' mean energy is 64 meV, and so the Huang–Rhys factor is 13. That makes the band 0.54 eV wide at half its height in the cold, and 0.59 eV at 300 K. The two states' parabolas cross 0.15 eV up, which is the classical barrier to capture without light. Any error in HSE06's gap passes into these energies. Stiff modes rule the phonons' mean energy, so the Huang–Rhys factor is a lower bound. This isn't the light of a transition within Ru's own d or f shells, which wasn't calculated. This hybrid's light, as it's calculated here, wasn't checked against measurement.", "Where Ru has a partly filled d or f shell, its levels are less sure, since its starting structures and spins come from semilocal functionals, and a hybrid too can misplace such a shell. At a charge of +4 the search's last stage found a form 0.7 eV lower in PBEsol. It isn't counted, since it moved atoms too far out for this cell, may have distorted the crystal as a whole, or didn't settle in r²SCAN, so such a state isn't ruled out, and the energy and levels at that charge may be off by as much. No run was made at a negative charge, since the search stops where PBEsol shows no level of the defect's own for more electrons, so such a state isn't ruled out. That near the valence-band top, and at so high a charge, (+4/+3) may not lie in the gap at all, given the error of the correction for the cell's size. No sure result came of the search for a distortion that traps an electron at a charge of +2, so a lower state at a charge of +1 may have been missed.", "The charge +1 is stable by only 0.01 eV, which is within this method's error, so it may not be stable at all. HSE06 often makes so wide a gap too narrow, by a few tenths of an eV or, in the widest, by over 2 eV, so levels may lie further from one edge or both than is given, and one just inside the true gap may be missed."], "on DD-RSH-CAM": ["Our DFT code then relaxed the perfect cell and six of the defect's structures in DD-RSH-CAM, on the same lattice. The perfect cell's atoms moved by up to 0.01 Å, which gained 0.01 eV, and the defect's structures were given the same moves beforehand. The valence-band top and the gap of 3.94 eV are DD-RSH-CAM's by our DFT code for the crystal's own cell, whose atoms were relaxed likewise, but on a k-mesh and with its symmetry kept. That hardly changed the gap. DD-RSH-CAM's share of exact exchange falls from 100% at short range to 23% at long range, which is the inverse of the crystal's electronic permittivity, and is half way between at 0.3 Å.", "The study in r²SCAN has these doubts. At a charge of +4 a lower form was found that couldn't be counted, so its energy and levels aren't settled. At a charge of +5 a lower form was found that couldn't be counted, and it may be stable. The hybrid started only from its structures, so a level beside a charge of +4 isn't settled here either.", "This hybrid lacks a form that a semilocal search found. At a charge of +5 a lower form was found that couldn't be counted, so its energy and levels aren't settled.", "At each structure's end our DFT code searched for a lower electronic state, with the net spin free. The atoms were held in that search, so it can miss a state that is lower only once they have moved. For the states that count it found none more than 0.03 eV lower.", "With r²SCAN, VASP also relaxed the states that are stable or nearly so in a larger supercell, of 140 atoms whose images lie 12.4 Å apart, and corrected them likewise. That changed their energies by −0.40 eV at +4, −0.23 eV at +3, −0.16 eV at +2, −0.13 eV at +1 and −0.15 eV at 0. DD-RSH-CAM wasn't run in that cell, and its energies at those charges are given the same changes. A still larger cell might move a level by up to as much again, either way. Any other charge takes the change of the nearest one that was repeated.", "As the Fermi level rises through the gap, the defect's charge seems to go from +4 to +3, then +2, then +1, then 0. (+4/+3) isn't settled, and came out 1.16 eV above the valence-band top and 2.78 eV below the conduction-band bottom. (+3/+2) lies 1.93 eV above the valence-band top and 2.01 eV below the conduction-band bottom. (+2/+1) lies 3.56 eV above the valence-band top and 0.38 eV below the conduction-band bottom. (+1/0) lies 3.66 eV above the valence-band top and 0.28 eV below the conduction-band bottom. No negative state was found to be stable in the gap.", "Counting from the valence-band top, the study from r²SCAN's energies, in HSE06's gap of 2.5 eV, has (+4/+3) at 0.38 eV; (+3/+2) at 1.05 eV; (+2/+1) at 2.12 eV; (+1/0) at 2.42 eV. That puts (+4/+3) 2.16 eV, (+3/+2) 1.49 eV, (+2/+1) 0.42 eV and (+1/0) 0.12 eV below HSE06's conduction-band bottom. Not all of that study's levels are settled.", "At a charge of +2, it has 6 O at 2.10 to 2.27 Å and 3 Zn at 2.40 to 2.47 Å, and one Zn atom has moved 0.8 Å away from it. At a charge of +3, with one unpaired electron and 81% of the atoms' spin on one Ru, it has 6 O at 1.98 to 2.20 Å, and one Zn atom has moved 0.9 Å away from it. At a charge of +1, with three unpaired electrons and 77% of the atoms' spin on one Ru, it has 2 O at 1.91 Å, and one Zn atom has moved 0.8 Å away from it. At a charge of +4, with two unpaired electrons and 78% of the atoms' spin on one Ru, it has 6 O at 1.87 to 2.17 Å, and 2 Zn atoms have moved 0.9 Å away from it. At a charge of 0, with two unpaired electrons and 77% of the atoms' spin on one Ru, it has 2 O at 1.90 Å, and one Zn atom has moved 1.0 Å away from it.", "The defect's own relaxation in DD-RSH-CAM gained 0.30 eV at +5, 0.20 eV at +4, 0.13 eV at +3, 0.09 eV at +2, 0.07 eV at +1 and 0.08 eV at 0.", "At a charge of +3 the defect can capture an electron from the conduction-band bottom, which frees 2.01 eV. The atoms then move, by 1.8 amu^½ Å in mass-weighted distance, and give 0.91 eV to phonons, so the emission peaks at 1.10 eV. Of that relaxation, 0.23 eV is the correction for the cell's size, mostly for the ions' polarisation beyond it. The motion and its forces are only those within the cell. By the forces that set off that motion, the phonons' mean energy is 67 meV, and so the Huang–Rhys factor is 13. That makes the band 0.58 eV wide at half its height in the cold, and 0.63 eV at 300 K. The two states' parabolas cross 0.33 eV up, which is the classical barrier to capture without light. Any error in DD-RSH-CAM's gap passes into these energies. Stiff modes rule the phonons' mean energy, so the Huang–Rhys factor is a lower bound. This isn't the light of a transition within Ru's own d or f shells, which wasn't calculated. This hybrid's light, as it's calculated here, wasn't checked against measurement.", "Where Ru has a partly filled d or f shell, its levels are less sure, since its starting structures and spins come from semilocal functionals, and a hybrid too can misplace such a shell. At a charge of +4 the search's last stage found a form 0.7 eV lower in PBEsol. It isn't counted, since it moved atoms too far out for this cell, may have distorted the crystal as a whole, or didn't settle in r²SCAN, so such a state isn't ruled out, and the energy and levels at that charge may be off by as much. No run was made at a negative charge, since the search stops where PBEsol shows no level of the defect's own for more electrons, so such a state isn't ruled out. No sure result came of the search for a distortion that traps an electron at a charge of +2, so a lower state at a charge of +1 may have been missed.", "The charge +1 is stable by only 0.05 eV, which is within this method's error, so it may not be stable at all. In our tests on oxides of Zn, Cd or main-group metals, DD-RSH-CAM's gap was usually wider than the measured one, in nine of them by 0.7 eV on average. So this gap may be too wide, and levels may lie nearer one edge or both than is given."]}, "run_times": ["HSE06 single point, with a search for lower states, in our DFT code (72 atoms): 217 s on 8 vCPUs (AMD EPYC).", "HSE06 relaxation, with a search for lower states, in our DFT code (72 atoms): 137 s on 8 vCPUs (AMD EPYC).", "HSE06 band edges of the host in our DFT code (4 atoms): 7 s on 16 vCPUs (AMD EPYC).", "HSE06 relaxation of the host's own cell in our DFT code (4 atoms): 24 s on 8 vCPUs (Intel Xeon).", "HSE06 band edges of the host in our DFT code (4 atoms): 31 s on 8 vCPUs (Intel Xeon).", "HSE06 relaxation, with a search for lower states, in our DFT code, 6 runs (73 atoms): 25 to 38 s each on one H200.", "DD-RSH-CAM single point, with a search for lower states, in our DFT code (72 atoms): 311 s on 8 vCPUs (AMD EPYC).", "DD-RSH-CAM relaxation, with a search for lower states, in our DFT code (72 atoms): 222 s on 8 vCPUs (AMD EPYC).", "DD-RSH-CAM band edges of the host in our DFT code (4 atoms): 9 s on 16 vCPUs (AMD EPYC).", "DD-RSH-CAM relaxation of the host's own cell in our DFT code (4 atoms): 46 s on 8 vCPUs (Intel Xeon).", "DD-RSH-CAM band edges of the host in our DFT code (4 atoms): 44 s on 8 vCPUs (Intel Xeon).", "DD-RSH-CAM relaxation, with a search for lower states, in our DFT code, 6 runs (73 atoms): 45 to 61 s each on one H200.", "HSE06 single point, with a search for lower states, in our DFT code (73 atoms): 22 s on one H200.", "DD-RSH-CAM single point, with a search for lower states, in our DFT code (73 atoms): 14 s on one H200.", "HSE06 single point of a reference in our DFT code (2 atoms): 45 s on 8 vCPUs (AMD EPYC).", "r²SCAN single point, with a search for lower states, in our DFT code, 6 runs (72 to 73 atoms): 30 to 104 s each on 8 vCPUs (AMD EPYC).", "r²SCAN single point of a reference in our DFT code (2 atoms): 10 s on 8 vCPUs (AMD EPYC).", "G₀W₀ of the host in our DFT code (4 atoms): 5 s on 32 vCPUs (AMD EPYC).", "G₀W₀ of a doped supercell in our DFT code (73 atoms): 75 s on 16 vCPUs (Intel Xeon)."]}